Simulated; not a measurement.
{"formula": "Fe2ZrI8", "space_group": "C2/m", "property": "orbital make-up of the electronic states", "method": {"name": "r²SCAN+U+rVV10 (U = 2.5 eV on Fe), with Löwdin's projections of the states", "program": "our DFT code", "known_error": "In our tests on eleven compounds of Cr to Ni, VASP's U, which acts on other orbitals than our DFT code's, gave the d states 1 to 9 points more of the valence edge, in one made the lowest empty state another band's, and moved the d states' centre up by up to 0.4 eV and the anion's p down by up to 0.6 in the five where those were compared, while another choice of orbitals often changes a share by 10 to 60% of itself."}, "notes": ["Our DFT code projects the states on free atoms' orbitals, made orthogonal by Löwdin's method, and our own script averages over energy, so counts and shares are approximate.", "A shell's centre is the mean energy of the middle 80% of its filled states, over all its element's atoms, and its marks are the means around their 10% and 90% points. Its count includes its share of the bonds, so a formally empty shell has one too.", "Energies are from the valence-band top, and states are counted down to −12 eV, or −17 for Zr 4d and I 5p. A shell may have gaps between its marks, so its centre is a mean and needn't be a level. Weight in a distant band can pull a mark far out, and the centre too.", "The U lowers the filled states of the shell that it acts on and raises the empty ones, so these figures depend on its size.", "The shares of the highest filled and the lowest empty state are means over any states that are degenerate with them. Those within 0.3 eV can differ, since a flatter band nearby can outweigh that state.", "The rest of the states lies in shells that aren't named, such as most elements' outer s, or in no orbital, as between the atoms. Most metals' empty p shells aren't projected on, so their neighbours' counts and shares take in part of that weight.", "These states are calculated without spin–orbit coupling, which would split I 5p.", "The remaining notes are on the crystal's structure and ground state.", "In our tests on five chlorides and bromides, the gap in r²SCAN with a U was up to 1.5 eV too narrow.", "With spin–orbit coupling a gap in r²SCAN+U+rVV10 is usually too narrow, so it needn't be nearer the real one than the gap without.", "r²SCAN+U+rVV10 can choose the wrong magnetic order, or give one to a crystal that really has none."], "caution": "The crystal's structure or ground state is in some doubt; see the notes after the results.", "values": {"filled_shells": {"Fe 3d": {"electrons_per_atom": 6.3, "centre_eV": -4.29, "lower_mark_eV": -5.5, "upper_mark_eV": -1.0}, "Zr 4d": {"electrons_per_atom": 2.7, "centre_eV": null, "lower_mark_eV": null, "upper_mark_eV": -1.0}, "I 5p": {"electrons_per_atom": 5.3, "centre_eV": -1.75, "lower_mark_eV": -3.5, "upper_mark_eV": -0.3}}, "shares_within_0.3_eV_of_the_valence_band_top_percent": {"I 5p": 91, "Fe 3d": 7, "Zr 4d": 1, "the rest": 1}, "shares_within_0.3_eV_of_the_conduction_band_bottom_percent": {"Zr 4d": 55, "Fe 3d": 33, "I 5p": 8, "the rest": 4}, "shares_of_the_highest_filled_state_percent": {"I 5p": 97, "Fe 3d": 3, "the rest": 1}, "shares_of_the_lowest_empty_state_percent": {"Zr 4d": 54, "Fe 3d": 35, "I 5p": 6, "the rest": 5}}, "structure": {"cell": {"a": 13.664, "b": 8.541, "c": 10.236, "beta": 134.02}, "sites": [["Fe", "4i", 0.0135, 0, 0.6674], ["Zr", "2a", 0, 0, 0], ["I", "4i", 0.2136, 0, 0.679], ["I", "4i", 0.2794, 0, 0.3114], ["I", "8j", 0.0385, 0.2493, 0.8425]], "relaxed_in": "r²SCAN+U+rVV10 (U = 2.5 eV on Fe)", "starting_structure": "a calculated one from the Alexandria database"}, "ground_state": {"method": "r²SCAN+U+rVV10", "program": "our DFT code", "energy_above_hull_meV_per_atom": 51, "magnetic_order": "antiferromagnetic"}, "notes_on_the_results": {"notes": ["Part of Zr 4d lies far down, among the s bands, which pull its lower mark down to −7.5 eV, and can pull its centre too, which comes out at −2.37 eV, so neither is given as a value.", "The remaining notes are on the crystal's structure and ground state.", "The crystal's relaxation moved far from the starting structure.", "The electrons with a U may settle in several states, and this is the lowest that a search found in this cell.", "The ground state's band edges weren't searched for again with spin–orbit coupling, so its gap with that may be too wide."]}, "run_times": {"this_property": ["Our DFT code, r²SCAN+U+rVV10 single point with density of states (22 atoms, 48 k-points, 256-point k-mesh for the density of states, spin-polarised): 9.8 min on 16 vCPUs (Intel Xeon)."]}}